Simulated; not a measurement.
{"formula": "GdTiO3", "space_group": "Pnma", "property": "core-level binding energy in X-ray photoemission", "of": {"line": "Gd 3d5/2"}, "method": {"name": "r²SCAN+U (U = 1.4 eV on Ti) without the valence electrons' spin–orbit coupling, with a core electron taken out of one atom in a supercell of 80 atoms, and the valence electrons relaxed (ΔSCF), but with at most seven electrons in that atom's 4f shell", "program": "The DFT code for the core holes, with the earlier builds' PAW data, and the DFT code for the rest", "known_error": "We have set no other line with a U against a measurement. Without one, r²SCAN's own energies in crystals with a gap were usually too high, by up to 1.3 eV for a 1s line and 3.8 for others. From a many-body calculation of the free atom, the DFT code estimates that r²SCAN puts this level 0.9 eV (0.08%) too low, which isn't added."}, "notes": ["Counted from the valence band's top, an energy tells as much of that top as of the atom's charge, and a spectrum that is counted from the Fermi level would lie higher.", "A real line of Gd is often split, since a hole can change the filling of the f shell or couple to it, and this gives only one energy for it.", "The energies are the calculation's own, with no measured line to set their scale. In the supercell, the DFT code's search for a lower state of the electrons was off. Satellites, vibrations and surfaces are left out.", "The remaining notes are on the crystal's structure and ground state.", "In our tests on oxides, the gap in r²SCAN with a U missed measured ones by 0.5 eV on average, and was about as often too wide as too narrow.", "r²SCAN+U can choose the wrong magnetic order, or give one to a crystal that really has none."], "caution": "The crystal's structure or ground state is in some doubt; see the notes after the results.", "structure": {"cell": {"a": 5.747, "b": 7.658, "c": 5.39}, "sites": [["Gd", "4c", 0.0733, 0.25, 0.4778], ["Ti", "4a", 0, 0, 0], ["O", "4c", 0.4643, 0.25, 0.6157], ["O", "8d", 0.1921, 0.5551, 0.6933]], "relaxed_in": "r²SCAN+U (U = 1.4 eV on Ti)", "starting_structure": "a calculated one from the Materials Project"}, "values": {"binding_energy_from_the_valence_band_top_eV": 1187.09, "counted_from": "the valence band's top"}, "ground_state": {"method": "r²SCAN+U", "program": "dft", "energy_above_hull_meV_per_atom": 0, "magnetic_order": "ferrimagnetic"}, "notes_on_the_results": {"notes": ["The 4f shell of the atom with the hole is limited to the seven electrons of Gd³⁺, as in the final state of the main line. The hole would otherwise draw in more. The limit also keeps the empty 4f orbitals out of ordinary bonding, which may make the energy a little too high.", "The same calculation in plain r²SCAN gives 1187.56 eV.", "The spins were started in the crystal's ferrimagnetic order. The calculated moment on Gd, if it is real, would split the line into a multiplet. The hole's spin is lined up with it in the cheaper way, and only that one energy is given. Whether the hole leaves its atom in the same spin state isn't checked.", "The hole leaves the supercell charged. The DFT code adds 0.36 eV for its periodic images, with the electrons' permittivity of 5.8 to 6.0 that it gives in PBEsol+U.", "The remaining notes are on the crystal's structure and ground state.", "The lowest calculated mixture of competing phases rests on the fitted energy of Ti, with which that metal's compounds are usually off by 0.1 eV for each of its atoms, and seldom by over 0.3. Alloys and other metal-rich compounds of Ti are left out in r²SCAN+U, and one of them might lower the mixture."]}, "run_times": {"this_property": ["r²SCAN+U single point (20 atoms, 32 k-points, spin-polarised): 25 s on 4 vCPUs (AMD EPYC).", "PBEsol+U DFPT permittivity and Born charges with their ground state (20 atoms, 144 k-points, spin-polarised): 9.1 min on 16 vCPUs (AMD EPYC).", "pydefect, image-charge correction: 1 s on 4 vCPUs (AMD EPYC).", "r²SCAN single point (20 atoms, 32 k-points, spin-polarised): 41 s on 4 vCPUs (AMD EPYC).", "r²SCAN+U ΔSCF core-level binding energy from a ground state and a core-hole run (80 atoms, 2×2×2 k-mesh, spin-polarised): 89 s on 16 vCPUs (Intel Xeon).", "r²SCAN ΔSCF core-level binding energy from a ground state and a core-hole run (80 atoms, 2×2×2 k-mesh, spin-polarised): 3.2 min on 16 vCPUs (Intel Xeon).", "Together these used 3.7 vCPU-hours."]}}